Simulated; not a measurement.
{"formula": "Cu3Al", "space_group": "I4/mmm", "property": "orbital make-up of the electronic states", "method": {"name": "r²SCAN, with Löwdin's projections of the states", "program": "our DFT code", "known_error": "In our tests on 61 crystals, our DFT code and VASP agreed within 0.05 eV on a centre and 1 point on a share nine times in ten, but another choice of orbitals often changes a share by 10 to 60% of itself, and typically moves a centre by 0.1 eV, or by 0.3 for an early metal's d and 0.7 for a metal's p."}, "notes": ["Our DFT code projects the states on free atoms' orbitals, made orthogonal by Löwdin's method, and our own script averages over energy, so counts and shares are approximate.", "A shell's centre is the mean energy of the middle 80% of its filled states, over all its element's atoms, and its marks are the means around their 10% and 90% points. Its count includes its share of the bonds, so a formally empty shell has one too.", "Energies are from the Fermi level, and states are counted down to −12 eV, or −17 for Al 3p. A shell may have gaps between its marks, so its centre is a mean and needn't be a level. Weight in a distant band can pull a mark far out, and the centre too.", "Densities of states are of both spins, and are converged to about 5%, except beside narrow peaks and in dips. Those at the Fermi level are averaged over about 0.1 eV, so beside a steep edge they take in its tail."], "caution": "Some of these results are doubtful; see the notes after them.", "structure": {"cell": {"a": 3.622, "c": 7.348}, "sites": [["Cu", "2a", 0, 0, 0], ["Cu", "4d", 0, 0.5, 0.25], ["Al", "2b", 0, 0, 0.5]], "relaxed_in": "r²SCAN", "starting_structure": "a calculated one from the Alexandria database"}, "values": {"filled_shells": {"Cu 3d": {"electrons_per_atom": 9.7, "centre_eV": -3.5, "lower_mark_eV": -4.9, "upper_mark_eV": -2.3}, "Al 3p": {"electrons_per_atom": 2.8, "centre_eV": -4.08, "lower_mark_eV": -7.6, "upper_mark_eV": -0.6}}, "states_at_the_fermi_level_per_eV_per_atom": 0.31, "mean_states_per_eV_per_atom_in_ranges_from_the_fermi_level": {"−1.5 to 0 eV": 0.33, "−0.3 to 0 eV": 0.31, "0 to 0.3 eV": 0.27, "0 to 1.5 eV": 0.22}, "shares_at_the_fermi_level_percent": {"Al 3p": 36, "Cu 3d": 22, "the rest": 42}, "states_at_the_fermi_level_per_eV_per_atom_of_its_element": {"Cu 3d": 0.09, "Al 3p": 0.44}}, "ground_state": {"method": "r²SCAN", "program": "our DFT code", "energy_above_hull_meV_per_atom": 2, "magnetic_order": "none"}, "notes_on_the_results": {"notes": ["Within 1.5 eV of the Fermi level the density of states, per eV and atom and averaged over about 0.1 eV, is highest (0.37) at −1.10 eV. Within 1.5 eV of the Fermi level it is lowest (0.18) at +0.80 eV.", "The rest of the states lies in shells that aren't named, such as most elements' outer s, or in no orbital, as between the atoms. At the Fermi level it is so large that the named shells are a poor description. Most metals' empty p shells aren't projected on, so their neighbours' counts and shares take in part of that weight."]}, "run_times": {"this_property": ["Our DFT code, r²SCAN single point with density of states (4 atoms, 11×11×11 k-mesh, 20×20×20 k-mesh for the density of states): 19 s on 4 vCPUs (AMD EPYC)."]}}